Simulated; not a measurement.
{"formula": "TbB2", "space_group": "P6/mmm", "property": "relaxed structure and ground state", "method": {"name": "vdW-DF2", "program": "VASP 6.6.1", "in_general": "The crystal is relaxed with density functional theory in VASP, a plane-wave PAW code, using vdW-DF2, a nonlocal van der Waals functional, with spin. DFT starts from a learned potential's guess (PET-MAD or PET-OMat) where that lies near the starting structure, and from the starting structure too where the guess goes far. A few collinear magnetic orders are tried wherever a moment survives, and the relaxation keeps the starting symmetry unless such an order lowers it. All this is at 0 K, for perfectly ordered crystals, without zero-point energy, spin–orbit coupling or a Hubbard U. VASP gives the energies, forces and stresses, and our own optimiser moves the atoms and the cell, with the stress corrected for the finite cutoff.", "caveats": ["Holding 4f in the core can leave false steps in formation energy against La and Lu, which keep it in the valence. We haven't measured them in vdW-DF2. A frozen 4f shell overstates the lanthanides' contraction. In our r²SCAN tests against measured cells, insulators' volumes were typically 2% too large with Pr or Nd and 1 to 2% too small with Dy to Tm, against 0.5% too large with Y, La or Lu.", "Our PAW files hold the 4f electrons of Tb in the core, as those of a trivalent ion, so its 4f moments and levels are left out unless a method treats that shell by name."]}, "notes": ["Tb is calculated as trivalent, with its 4f electrons held in the core, so their moment and levels are left out.", "Holding 4f in the core can leave false steps in formation energy against La and Lu, which keep it in the valence. We haven't measured them in vdW-DF2. A frozen 4f shell overstates the lanthanides' contraction. In our r²SCAN tests against measured cells, insulators' volumes were typically 2% too large with Pr or Nd and 1 to 2% too small with Dy to Tm, against 0.5% too large with Y, La or Lu."], "structure": {"cell": {"a": 3.336, "c": 3.989}, "sites": [["Tb", "1a", 0, 0, 0], ["B", "2d", "1/3", "2/3", 0.5]], "relaxed_in": "vdW-DF2", "starting_structure": "a measured one from the Crystallography Open Database", "before_relaxation": {"space_group": "P6/mmm", "cell": {"a": 3.296, "c": 3.889}, "sites": [["Tb", "1a", 0, 0, 0], ["B", "2d", "1/3", "2/3", 0.5]]}}, "values": {"volume_Å3_per_atom": 12.82, "density_g_per_cm3": 7.8, "formation_energy_eV_per_atom": -0.43, "band_gap_eV": 0.0, "magnetic_order_without_4f_moments": "none"}, "measured": ["Measured at an unlisted temperature: a = 3.296 Å and c = 3.889 Å (High Temperatures-High Pressures 22, 453, 1990; COD 1510844). The relaxed volume is 5.1% larger."], "notes_on_the_results": {"notes": ["Relaxed TbB₂: space group P6/mmm, 3 atoms in the primitive cell, 12.82 Å³ per atom, 7.80 g/cm³", "Neighbours: Tb has 12 B at 2.77 Å and 6 Tb at 3.34 Å. B has 3 B at 1.93 Å and 6 Tb at 2.77 Å.", "Formation energy: −0.430 eV per atom, from hcp Tb (space group P6_3/mmc) and α-rhombohedral B (space group R-3m).", "Magnetism: no moments. No lower state came from starting with parallel spins. Tb's 4f moment is left out, since its 4f electrons are held in the core.", "Band gap (vdW-DF2): none, so it is a metal. The density of states at the Fermi level, averaged over about 0.1 eV, is 0.35 per eV per atom."]}, "run_times": {"this_calculation": ["VASP, vdW-DF2 single point, 3 runs (3 atoms, light settings): from 9 s (800 k-points) to 19 s (800 k-points, spin-polarised) on 16 vCPUs (AMD EPYC), summing to 40 s.", "The learned potential PET-OMat, finite-difference Hessian to precondition DFT's relaxation, 2 runs (3 atoms): 10 to 11 s each on 4 vCPUs (AMD EPYC).", "VASP, vdW-DF2 relaxation, 2 runs (3 atoms, 3 steps): 35 s (648 k-points) and 51 s (3,328 k-points) on 16 vCPUs.", "VASP, vdW-DF2 single point with band energies (3 atoms, 1,440 k-points, bands at 228 k-points): 20 s on 16 vCPUs (AMD EPYC).", "Together these used 40 vCPU-minutes."]}}